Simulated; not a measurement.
{"formula": "Tl2AgSbCl6", "space_group": "P2_1/c", "property": "Mössbauer parameters", "of": {"nucleus": "121Sb"}, "method": {"name": "r²SCAN+rVV10", "program": "dft", "known_error": "In our tests its isomer shifts missed 16 measured ones by 0.5 mm/s on average, and its quadrupole couplings missed 83 measured ones of various elements, three of them Sb's, by 10% in the median."}, "notes": ["The parameters are for atoms at rest. Velocities are for the γ ray of 37.13 keV. The coupling is eQVzz, for the ground level's tabulated quadrupole moment Q of −543 mb (Stone, IAEA, INDC(NDS)-0833, 2021).", "The isomer shift is against InSb, from the density at the nucleus by a straight line that is fitted to the measured shifts of 16 sites. In our tests that line put InSb itself at +0.47 mm/s, and not at zero. How well it ranks similar crystals hasn't been tested.", "Spin–orbit coupling is left out, which can move the gradients at and beside Tl and Sb. In our tests it moved some heavy elements' by next to nothing, and Bi's in Bi₂Se₃ by over half.", "The remaining notes are on the crystal's structure and ground state.", "r²SCAN+rVV10 puts Cu's and Ag's filled d levels too high, so such a compound's gap is typically 1 to 2 eV too narrow, and can close.", "With spin–orbit coupling a gap in r²SCAN+rVV10 is usually too narrow, so it needn't be nearer the real one than the gap without."], "structure": {"cell": {"a": 7.023, "b": 7.551, "c": 12.471, "beta": 123.34}, "sites": [["Tl", "4e", 0.2218, 0.0773, 0.7504], ["Ag", "2a", 0, 0, 0], ["Sb", "2d", 0.5, 0, 0.5], ["Cl", "4e", 0.1488, 0.1907, 0.4604], ["Cl", "4e", 0.2773, 0.6982, 0.4631], ["Cl", "4e", 0.333, 0.0093, 0.2507]], "relaxed_in": "r²SCAN+rVV10", "starting_structure": "a calculated one from the Open Quantum Materials Database"}, "values": {"sites": {"Sb": {"isomer_shift_mm_per_s": -10.48, "quadrupole_coupling_mm_per_s": -0.18, "Vzz_1e21_V_per_m2": 0.41, "asymmetry": 0.37, "Vzz_axis": "at 15° to its shortest bond (to Cl)"}}}, "ground_state": {"method": "r²SCAN+rVV10", "program": "dft", "energy_above_hull_meV_per_atom": 11, "magnetic_order": "none"}, "notes_on_the_results": {"notes": ["By Löwdin's projections, Sb's valence shell holds 1.95 s and 1.94 p electrons, of which the p orbital along the axis of Vzz holds 0.65 electrons, and the two across it 0.65 each on average. These counts move charge from anions to cations, so they compare only between sites with like neighbours, and to about 0.03 electron. In our tests an imbalance of under 0.2 electron followed the gradient poorly. In a few test crystals an s electron was worth about −19 mm/s of shift, and a p electron +1."]}, "run_times": {"this_property": ["r²SCAN+rVV10 single point with electric field gradients (20 atoms, 72 k-points): 16 s on 16 vCPUs (Intel Xeon).", "r²SCAN+rVV10 single point (20 atoms, 72 k-points): 24 s on 16 vCPUs (Intel Xeon).", "Together these used 11 vCPU-minutes."]}}